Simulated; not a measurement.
{"formula": "NbS3", "space_group": "P2_1/m", "property": "Bader charges", "method": {"name": "r²SCAN+rVV10, with Bader's analysis of the density", "program": "our DFT code", "known_error": "In our tests on over 100 crystals, our DFT code's and VASP's mean charges of an element differed by 0.01 e in the median, and by about 0.3 e at most, in perchlorates, where our DFT code's match a calculation with all the electrons."}, "notes": ["Sites are numbered by element in the order of the structure's list, and are given only where an element's atoms differ by 0.05 e or more.", "A Bader charge is not an oxidation state: in a salt it's usually smaller, and in an alloy it also counts how the atoms share the space.", "Our own script averages the atoms' charges, and gives any maximum of the density on a bond between two like atoms of a non-metal or metalloid to those atoms.", "Electrons between the atoms, as in an electride, count as an atom's unless the density has a maximum there."], "values": {"mean_charges_e": {"Nb": 1.9, "S": -0.63}, "charges_of_unlike_sites_e": {"Nb1": 1.87, "Nb2": 1.86, "Nb3": 1.98, "S1": -0.89, "S2": -0.8, "S3": -0.9, "S4": -0.71, "S5": -0.84, "S6": -0.32, "S7": -0.37, "S8": -0.41, "S9": -0.45}, "mean_basin_volumes_Å3": {"Nb": 11.6, "S": 21.3}}, "structure": {"cell": {"a": 9.588, "b": 3.356, "c": 14.762, "beta": 107.65}, "sites": [["Nb", "2e", 0.024, 0.25, 0.3814], ["Nb", "2e", 0.3384, 0.25, 0.0404], ["Nb", "2e", 0.3949, 0.25, 0.7036], ["S", "2e", 0.1275, 0.25, 0.5645], ["S", "2e", 0.4038, 0.25, 0.2235], ["S", "2e", 0.461, 0.25, 0.9053], ["S", "2e", 0.5835, 0.25, 0.4143], ["S", "2e", 0.7713, 0.25, 0.2527], ["S", "2e", 0.7721, 0.25, 0.6016], ["S", "2e", 0.8272, 0.25, 0.0691], ["S", "2e", 0.8404, 0.25, 0.9321], ["S", "2e", 0.9322, 0.25, 0.7342]], "relaxed_in": "r²SCAN+rVV10", "starting_structure": "a calculated one from the Materials Project"}, "ground_state": {"method": "r²SCAN+rVV10", "program": "our DFT code", "energy_above_hull_meV_per_atom": 0, "magnetic_order": "none"}, "run_times": {"this_property": ["Our DFT code, r²SCAN+rVV10 single point with Bader charges (24 atoms, 192 k-points): 37 s on 16 vCPUs (AMD EPYC)."]}}